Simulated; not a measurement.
{"formula": "SrInBr2Cl", "space_group": "P2_1/m", "property": "Bader charges", "method": {"name": "r²SCAN+rVV10, with Bader's analysis of the density", "program": "our DFT code", "known_error": "In our tests on over 100 crystals, our DFT code's and VASP's mean charges of an element differed by 0.01 e in the median, and by about 0.3 e at most, in perchlorates, where our DFT code's match a calculation with all the electrons."}, "notes": ["Sites are numbered by element in the order of the structure's list, and are given only where an element's atoms differ by 0.05 e or more.", "A Bader charge is not an oxidation state: in a salt it's usually smaller, and in an alloy it also counts how the atoms share the space.", "Our own script averages the atoms' charges, and gives any maximum of the density on a bond between two like atoms of a non-metal or metalloid to those atoms.", "The remaining notes are on the crystal's structure and ground state.", "The gap of a halide in r²SCAN+rVV10 is typically 25 to 35% too narrow, by our tests."], "values": {"mean_charges_e": {"Sr": 1.61, "In": 0.74, "Br": -0.76, "Cl": -0.82}, "charges_of_unlike_sites_e": {"Br1": -0.72, "Br2": -0.81}, "mean_basin_volumes_Å3": {"Sr": 19.0, "In": 32.9, "Br": 38.7, "Cl": 32.5}}, "structure": {"cell": {"a": 7.595, "b": 4.68, "c": 9.299, "beta": 87.72}, "sites": [["Sr", "2e", 0.2524, 0.25, 0.4279], ["In", "2e", 0.7812, 0.25, 0.0688], ["Br", "2e", 0.3615, 0.25, 0.1078], ["Br", "2e", 0.9795, 0.25, 0.6859], ["Cl", "2e", 0.6397, 0.25, 0.4088]], "relaxed_in": "r²SCAN+rVV10", "starting_structure": "a calculated one from the Alexandria database"}, "ground_state": {"method": "r²SCAN+rVV10", "program": "our DFT code", "energy_above_hull_meV_per_atom": 66, "magnetic_order": "none"}, "run_times": {"this_property": ["Our DFT code, r²SCAN+rVV10 single point with Bader charges (10 atoms, 120 k-points): 10 s on 16 vCPUs (Intel Xeon)."]}}